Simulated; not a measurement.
{"formula": "Bi12GeO20", "space_group": "I23", "property": "band gap", "method": {"name": "HSE06, without phonons or spin–orbit coupling, but for the values that name the coupling", "program": "dft", "known_error": "In our tests on 56 compounds of Tl, Pb or Bi, HSE06 without spin–orbit coupling missed the measured gap by 0.5 eV on average, and was usually too wide."}, "notes": ["HSE06's band edges were sought on its k-mesh, at points where the ground state's bands lie at or near their edges, and where its own levels pointed to a narrower gap. So a place that symmetry doesn't fix is usually taken from those bands, and is only rough.", "The change that spin–orbit coupling makes to the gap is from HSE06 made self-consistent with it.", "In our tests on 16 gaps under 4 eV, HSE06 with the coupling was 0.2 eV narrower than measured on average, and it can be 1 eV narrower in an ionic crystal.", "Coordinates of k are in the reciprocal axes of the conventional cell."], "caution": "The crystal's structure or ground state is in some doubt; see the notes after the results.", "structure": {"cell": {"a": 10.191}, "sites": [["Bi", "24f", 0.0165, 0.1762, 0.6813], ["Ge", "2a", 0, 0, 0], ["O", "8c", 0.1003, 0.1003, 0.1003], ["O", "8c", 0.3049, 0.3049, 0.3049], ["O", "24f", 0.0127, 0.3663, 0.2515]], "relaxed_in": "r²SCAN", "starting_structure": "a measured one from the Crystallography Open Database"}, "values": {"band_gap_eV": 3.62, "gap_type": "indirect", "valence_top_at": "Γ", "conduction_bottom_at": "H", "least_direct_gap_eV": 3.97, "least_direct_gap_at": "near k = (0.6, 0, 0)", "band_gap_with_spin_orbit_eV": 3.28, "least_direct_gap_with_spin_orbit_eV": 3.55}, "measured": ["The measured band gap is 3.25 eV, at an unstated temperature, taken here to be of the form with space group I23 (quoted by Matusevich, thesis, 2011).", "A measured gap includes the effects of vibrations and of spin–orbit coupling, which usually narrow it, and an optical one is lower again by the exciton's binding. Where the gap is indirect, a value that isn't said to be direct or indirect may be the lowest direct gap.", "Measured: band gap 3.25 eV (photoconductivity)."], "ground_state": {"method": "r²SCAN", "program": "dft", "energy_above_hull_meV_per_atom": 0, "band_gap_eV": 2.94, "band_gap_with_spin_orbit_eV": 2.62, "magnetic_order": "none"}, "notes_on_the_results": {"notes": ["The remaining notes are on the crystal's structure and ground state.", "The ground state's band edges weren't searched for again with spin–orbit coupling, so its gap with that may be too wide."]}, "run_times": {"this_property": ["HSE06 single point with band energies, 2 runs (33 atoms, bands at 2 k-points): 92 s (2×2×2 k-mesh) and 3.3 min (3×3×3 k-mesh) on 16 vCPUs (AMD EPYC).", "HSE06+SOC single point with band energies (33 atoms, 2×2×2 k-mesh, bands at 2 k-points): 5.7 min on 32 vCPUs (AMD EPYC).", "Together these used 4.3 vCPU-hours."]}}